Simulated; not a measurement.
{"formula": "Li2NiW2O8", "space_group": "P-1", "property": "altermagnetism and spin splitting", "method": {"name": "r²SCAN+U (U = 2.4 eV on Ni and 3 eV on W)", "program": "dft", "known_error": "Its classing of a given order agreed with a second analysis for all 137 antiferromagnets in our tests, so it is as sure as the calculated order and structure."}, "notes": ["In the calculated order, spins are opposed in all of the Ni–Ni pairs at 4.90 Å and in none at 5.60 Å. The real crystal's pattern can be another.", "The values leave out spin–orbit coupling.", "The remaining notes are on the crystal's structure and ground state.", "In our tests on oxides of divalent Mn or Ni, the gap in r²SCAN with a U was mostly too narrow, by up to 1.8 eV.", "r²SCAN+U can choose the wrong magnetic order, or give one to a crystal that really has none."], "values": {"is_altermagnet": false, "largest_spin_moment_within_a_sphere_μB": 1.71}, "measured": ["Measured: ordered moment 1.8 μB (for Ni, at 1.5 K, by neutron diffraction, on a powder).", "Measured: ordered moment 1.8 μB (triclinic, for Ni, 1.5 K, neutron powder diffraction)."], "structure": {"cell": {"a": 4.904, "b": 5.595, "c": 5.825, "alpha": 108.88, "beta": 91.48, "gamma": 115.45}, "sites": [["Li", "2i", 0.4684, 0.9315, 0.2549], ["Ni", "1a", 0, 0, 0], ["W", "2i", 0.2372, 0.4661, 0.6679], ["O", "2i", 0.012, 0.7526, 0.1883], ["O", "2i", 0.0484, 0.7211, 0.6683], ["O", "2i", 0.457, 0.2752, 0.5425], ["O", "2i", 0.466, 0.241, 0.0769]], "relaxed_in": "r²SCAN+U (U = 2.4 eV on Ni and 3 eV on W)", "starting_structure": "a measured one from the Crystallography Open Database"}, "ground_state": {"method": "r²SCAN+U", "program": "dft", "energy_above_hull_meV_per_atom": 0, "magnetic_order": "antiferromagnetic"}, "notes_on_the_results": {"notes": ["It isn't an altermagnet, since a translation takes one spin's atoms to the other's, which makes the two spins' bands the same at every k-point. None of the orders that were searched is one."]}}